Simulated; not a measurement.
{"material": "SrHfO₃/SrZrO₃ on SrHfO₃(001)", "family": "junctions of perovskite oxides", "design": {"substrate": "SrHfO3", "face": "001", "first": "SrHfO3", "second": "SrZrO3"}, "junction": "SrHfO₃/SrZrO₃ on SrHfO₃(001)", "structure": "perovskite", "substrate": "SrHfO₃", "face": "(001)", "method": {"program": "dft", "version": "0.2.0 for most permittivities and relaxations of superlattices", "settings": "PAW at 520 eV. Each layer is relaxed in r²SCAN as a strained bulk crystal. Its band edges are those of a dielectric-dependent hybrid, which is PBE0 with its share of exact exchange set once to the inverse of the layer's electronic permittivity in r²SCAN. r²SCAN adds the shifts from a finer k-mesh and from spin–orbit coupling. The potentials at the atoms of an r²SCAN superlattice line up the two layers, whose middles are held while the interfaces relax, and the barriers are the mean of its two interfaces'."}, "check_against_measurements": {"summary": "The barrier for holes was compared with five measured junctions (Schafranek et al., 2011; Treske et al., 2015; Baniecki et al., 2017; Kim et al., 2019; Hoffmann et al., 2026), which are too few for a verdict. Two of the five are photoemission values that their authors think 0.3 and 0.4 eV too small, and two more junctions were left out since laboratories disagree. Its mean error was 0.58 eV in a value, more than the measured values' mean size of 0.34 eV, and 0.43 eV in a change between two junctions, which beats predicting no change (0.73 eV) only through one of the five. Two barriers calculated as 1.1 eV were measured as 0.16 and 0.30 eV, and one calculated as −0.54 eV as 0.15 eV. HSE06, which hadn't been chosen beforehand, did better on the same five, with 0.37 eV in a value and 0.16 eV in a change. The barrier for electrons did worse than predicting no change, with a mean error of 1.2 eV on six junctions, whose values were derived from valence offsets and gaps, or from tunnelling fits that their authors call underestimates (Kim et al., 2017 and 2019; Cho et al., 2021). Alloys and the gaps are unchecked.", "properties": {"barrier for holes": {"bar": "missed, with too few cases, an error in a change of 0.43 eV, against a bar of 0.35 and 0.73 for predicting no change, and an error in a value of 0.58 eV, against a bar of 0.17", "least_change_taken_as_resolved": "0.75 eV"}}, "failed": {"barrier for electrons": "an error in a change of 0.83 eV, against a bar of 0.13 and 0.27 for predicting no change"}}, "warnings": "An alloy is one small ordered cell, the interfaces are undoped, and the atoms don't vibrate. Whether a layer could be grown, or would relax its strain, separate or take another structure, is untested. Each bulk layer keeps a centre of inversion, so a ferroelectric is calculated unpolarised. The superlattice's free planes can polarise. In five junctions with a titanate, barring their moves in the plane changed the r²SCAN line-up by up to 0.05 eV. Relaxed in the DFT code's r²SCAN, eleven alloys' lattice constants lay from 0.1% below to 0.8% above the interpolated ones, so an alloy's strains can be out by that much. Two B cations in equal amounts are in rock-salt order, whose gap may be far from a random alloy's. The layers share an AO plane at one interface and a BO₂ plane at the other, and the barriers are the mean of the two. Those planes leave no charge even where the cations' valences differ, so any electron gas is left out.", "definitions": "The barrier for electrons is the second layer's conduction edge less the first's, and that for holes is the first's valence edge less the second's. Of the four methods, the last is the result, and the only one that the check against measurements speaks of. The substrate only sets the lattice in the plane. Strain is positive under tension, against a lattice that in an alloy is interpolated linearly between calculated ones.", "barriers_from_the_first_layer_into_the_second_eV": {"r²SCAN": {"electrons": -0.513, "holes": 0.036}, "HSE06": {"electrons": -0.553, "holes": 0.014}, "dielectric-dependent hybrid": {"electrons": -0.588, "holes": -0.031}, "that hybrid with spin–orbit coupling": {"electrons": -0.536, "holes": 0.016}}, "calculated_alignment": "between straddling and staggered, as one barrier is under 0.1 eV", "layers": [{"material": "SrHfO₃", "is_an_ordered_model_of_an_alloy": false, "strains_along_the_cell_vectors_in_the_plane_percent": [0.0, 0.0], "principal_strains_in_the_plane_percent": [0.0, 0.0], "strain_along_the_growth_percent": -0.1, "mean_bonds_A": {"Hf–O": 2.082}, "mean_B_O_B_angles_degrees": {"in the plane": 158.0, "across the plane": 157.3}, "electronic_permittivity_r2scan": 4.08, "share_of_exact_exchange": 0.245, "orbitals_of_the_edges_r2scan": {"valence": {"O 2p": 0.979, "Hf 5p": 0.009, "Hf 4f": 0.009}, "conduction": {"O 2p": 0.023, "Hf 5d": 0.977}}, "gap_eV": {"r²SCAN": 4.762, "HSE06": 5.842, "dielectric-dependent hybrid": 6.542, "that hybrid with spin–orbit coupling": 6.437}, "structure_before_relaxing_A": {"symbols": ["O", "O", "O", "O", "O", "O", "O", "O", "O", "O", "O", "O", "Hf", "Hf", "Hf", "Hf", "Sr", "Sr", "Sr", "Sr"], "cell": [[5.78, 0.0, 0.0], [0.0, 5.78, 0.0], [0.0, 0.0, 8.174]], "positions": [[1.3005, 1.5895, -0.204354], [4.1905, 1.3005, 0.204354], [1.5895, 4.4795, -0.204354], [4.4795, 4.1905, 0.204354], [0.288995, 0.0, 2.0435], [2.601005, 2.89, 2.0435], [1.3005, 1.5895, 4.291354], [4.1905, 1.3005, 3.882646], [1.5895, 4.4795, 4.291354], [4.4795, 4.1905, 3.882646], [-0.288995, 0.0, 6.1305], [3.178995, 2.89, 6.1305], [0.0, 0.0, 0.0], [2.89, 2.89, 0.0], [0.0, 0.0, 4.087], [2.89, 2.89, 4.087], [2.89, 0.0, 2.0435], [0.0, 2.89, 2.0435], [2.89, 0.0, 6.1305], [0.0, 2.89, 6.1305]]}, "structure_after_relaxing_A": {"symbols": ["O", "O", "O", "O", "O", "O", "O", "O", "O", "O", "O", "O", "Hf", "Hf", "Hf", "Hf", "Sr", "Sr", "Sr", "Sr"], "cell": [[5.78, 0.0, 0.0], [0.0, 5.78, 0.0], [0.0, 0.0, 8.165971]], "positions": [[1.258834, 1.631939, 7.868337], [4.148834, 1.258061, 0.297634], [1.631166, 4.521939, 7.868337], [4.521166, 4.148061, 0.297634], [0.401186, 0.085236, 2.041493], [2.488814, 2.975236, 2.041493], [1.258834, 1.631939, 4.380619], [4.148834, 1.258061, 3.785352], [1.631166, 4.521939, 4.380619], [4.521166, 4.148061, 3.785352], [5.378814, -0.085236, 6.124478], [3.291186, 2.804764, 6.124478], [0.0, -0.0, 0.0], [2.89, 2.89, 0.0], [0.0, -0.0, 4.082985], [2.89, 2.89, 4.082985], [2.920669, -0.14694, 2.041493], [-0.030669, 2.74306, 2.041493], [2.859331, 0.14694, 6.124478], [0.030669, 3.03694, 6.124478]]}}, {"material": "SrZrO₃", "is_an_ordered_model_of_an_alloy": false, "strains_along_the_cell_vectors_in_the_plane_percent": [-0.55, -0.55], "principal_strains_in_the_plane_percent": [-0.55, -0.55], "strain_along_the_growth_percent": 0.28, "mean_bonds_A": {"Zr–O": 2.096}, "mean_B_O_B_angles_degrees": {"in the plane": 155.4, "across the plane": 156.3}, "electronic_permittivity_r2scan": 4.25, "share_of_exact_exchange": 0.235, "orbitals_of_the_edges_r2scan": {"valence": {"O 2p": 0.978, "Sr 5s": 0.009}, "conduction": {"O 2p": 0.025, "Zr 4d": 0.975}}, "gap_eV": {"r²SCAN": 4.284, "HSE06": 5.303, "dielectric-dependent hybrid": 5.923, "that hybrid with spin–orbit coupling": 5.917}, "structure_before_relaxing_A": {"symbols": ["O", "O", "O", "O", "O", "O", "O", "O", "O", "O", "O", "O", "Zr", "Zr", "Zr", "Zr", "Sr", "Sr", "Sr", "Sr"], "cell": [[5.78, 0.0, 0.0], [0.0, 5.78, 0.0], [0.0, 0.0, 8.247275]], "positions": [[1.3005, 1.5895, -0.206167], [4.1905, 1.3005, 0.206167], [1.5895, 4.4795, -0.206167], [4.4795, 4.1905, 0.206167], [0.289021, 0.0, 2.061819], [2.600979, 2.89, 2.061819], [1.3005, 1.5895, 4.329805], [4.1905, 1.3005, 3.91747], [1.5895, 4.4795, 4.329805], [4.4795, 4.1905, 3.91747], [-0.289021, 0.0, 6.185456], [3.179021, 2.89, 6.185456], [0.0, 0.0, 0.0], [2.89, 2.89, 0.0], [0.0, 0.0, 4.123638], [2.89, 2.89, 4.123638], [2.89, 0.0, 2.061819], [0.0, 2.89, 2.061819], [2.89, 0.0, 6.185456], [0.0, 2.89, 6.185456]]}, "structure_after_relaxing_A": {"symbols": ["O", "O", "O", "O", "O", "O", "O", "O", "O", "O", "O", "O", "Zr", "Zr", "Zr", "Zr", "Sr", "Sr", "Sr", "Sr"], "cell": [[5.78, 0.0, 0.0], [0.0, 5.78, 0.0], [0.0, 0.0, 8.243256]], "positions": [[1.224931, 1.665821, 7.926015], [4.114931, 1.224179, 0.317241], [1.665069, 4.555821, 7.926015], [4.555069, 4.114179, 0.317241], [0.420042, 0.102154, 2.060814], [2.469958, 2.992154, 2.060814], [1.224931, 1.665821, 4.438869], [4.114931, 1.224179, 3.804387], [1.665069, 4.555821, 4.438869], [4.555069, 4.114179, 3.804387], [5.359958, -0.102154, 6.182442], [3.310042, 2.787846, 6.182442], [0.0, 0.0, 0.0], [2.89, 2.89, 0.0], [0.0, 0.0, 4.121628], [2.89, 2.89, 4.121628], [2.923486, -0.170184, 2.060814], [-0.033486, 2.719816, 2.060814], [2.856514, 0.170184, 6.182442], [0.033486, 3.060184, 6.182442]]}}], "superlattice": {"thicknesses_A": {"SrHfO₃": 22.5, "SrZrO₃": 26.8}, "atoms_held": [1, 3, 6, 8, 11, 14, 17, 20, 23, 26, 29, 31, 34, 36, 39, 42, 45, 48, 51, 53, 56, 59, 63, 66, 70, 73, 76, 79, 82, 85, 89, 92, 95, 98, 102, 105, 108, 111, 115, 118], "structure_before_relaxing_A": {"symbols": ["O", "O", "O", "O", "O", "O", "O", "O", "O", "O", "O", "O", "O", "O", "O", "O", "O", "O", "O", "O", "O", "O", "O", "O", "O", "O", "O", "O", "O", "O", "O", "O", "O", "Hf", "Hf", "Hf", "Hf", "Hf", "Hf", "Hf", "Hf", "Hf", "Hf", "Hf", "Sr", "Sr", "Sr", "Sr", "Sr", "Sr", "Sr", "Sr", "Sr", "Sr", "Sr", "O", "O", "O", "O", "O", "O", "O", "O", "O", "O", "O", "O", "O", "O", "O", "O", "O", "O", "O", "O", "O", "O", "O", "O", "O", "O", "O", "O", "O", "O", "O", "O", "O", "O", "O", "O", "O", "O", "O", "Zr", "Zr", "Zr", "Zr", "Zr", "Zr", "Zr", "Zr", "Zr", "Zr", "Zr", "Zr", "Zr", "Sr", "Sr", "Sr", "Sr", "Sr", "Sr", "Sr", "Sr", "Sr", "Sr", "Sr", "Sr", "Sr"], "cell": [[5.78, 0.0, 0.0], [0.0, 5.78, 0.0], [0.0, 0.0, 49.247002]], "positions": [[1.258834, 1.631939, 48.949368], [1.258834, 1.631939, 7.868337], [1.258834, 1.631939, 16.034308], [4.148834, 1.258061, 8.463605], [4.148834, 1.258061, 16.629576], [1.631166, 4.521939, 48.949368], [1.631166, 4.521939, 7.868337], [1.631166, 4.521939, 16.034308], [4.521166, 4.148061, 8.463605], [4.521166, 4.148061, 16.629576], [0.401186, 0.085236, 2.041493], [0.401186, 0.085236, 10.207464], [0.401186, 0.085236, 18.373435], [2.488814, 2.975236, 2.041493], [2.488814, 2.975236, 10.207464], [2.488814, 2.975236, 18.373435], [1.258834, 1.631939, 4.380619], [1.258834, 1.631939, 12.54659], [1.258834, 1.631939, 20.712561], [4.148834, 1.258061, 3.785352], [4.148834, 1.258061, 11.951323], [4.148834, 1.258061, 20.117294], [1.631166, 4.521939, 4.380619], [1.631166, 4.521939, 12.54659], [1.631166, 4.521939, 20.712561], [4.521166, 4.148061, 3.785352], [4.521166, 4.148061, 11.951323], [4.521166, 4.148061, 20.117294], [5.378814, 5.694764, 6.124478], [5.378814, 5.694764, 14.290449], [3.291186, 2.804764, 6.124478], [3.291186, 2.804764, 14.290449], [3.291186, 2.804764, 22.45642], [0.0, 0.0, 0.0], [0.0, 0.0, 8.165971], [0.0, 0.0, 16.331942], [2.89, 2.89, 8.165971], [2.89, 2.89, 16.331942], [0.0, 0.0, 4.082985], [0.0, 0.0, 12.248956], [0.0, 0.0, 20.414927], [2.89, 2.89, 4.082985], [2.89, 2.89, 12.248956], [2.89, 2.89, 20.414927], [2.920669, 5.63306, 2.041493], [2.920669, 5.63306, 10.207464], [2.920669, 5.63306, 18.373435], [5.749331, 2.74306, 2.041493], [5.749331, 2.74306, 10.207464], [5.749331, 2.74306, 18.373435], [2.859331, 0.14694, 6.124478], [2.859331, 0.14694, 14.290449], [0.030669, 3.03694, 6.124478], [0.030669, 3.03694, 14.290449], [0.030669, 3.03694, 22.45642], [1.224931, 1.665821, 24.199993], [1.224931, 1.665821, 32.443249], [1.224931, 1.665821, 40.686505], [4.114931, 1.224179, 24.834475], [4.114931, 1.224179, 33.077731], [4.114931, 1.224179, 41.320987], [4.114931, 1.224179, 0.317241], [1.665069, 4.555821, 24.199993], [1.665069, 4.555821, 32.443249], [1.665069, 4.555821, 40.686505], [4.555069, 4.114179, 24.834475], [4.555069, 4.114179, 33.077731], [4.555069, 4.114179, 41.320987], [4.555069, 4.114179, 0.317241], [0.420042, 0.102154, 26.578048], [0.420042, 0.102154, 34.821304], [0.420042, 0.102154, 43.06456], [2.469958, 2.992154, 26.578048], [2.469958, 2.992154, 34.821304], [2.469958, 2.992154, 43.06456], [1.224931, 1.665821, 28.956103], [1.224931, 1.665821, 37.199359], [1.224931, 1.665821, 45.442615], [4.114931, 1.224179, 28.321621], [4.114931, 1.224179, 36.564877], [4.114931, 1.224179, 44.808133], [1.665069, 4.555821, 28.956103], [1.665069, 4.555821, 37.199359], [1.665069, 4.555821, 45.442615], [4.555069, 4.114179, 28.321621], [4.555069, 4.114179, 36.564877], [4.555069, 4.114179, 44.808133], [5.359958, 5.677846, 22.45642], [5.359958, 5.677846, 30.699676], [5.359958, 5.677846, 38.942932], [5.359958, 5.677846, 47.186188], [3.310042, 2.787846, 30.699676], [3.310042, 2.787846, 38.942932], [3.310042, 2.787846, 47.186188], [0.0, 0.0, 24.517234], [0.0, 0.0, 32.76049], [0.0, 0.0, 41.003746], [2.89, 2.89, 24.517234], [2.89, 2.89, 32.76049], [2.89, 2.89, 41.003746], [2.89, 2.89, 0.0], [0.0, 0.0, 28.638862], [0.0, 0.0, 36.882118], [0.0, 0.0, 45.125374], [2.89, 2.89, 28.638862], [2.89, 2.89, 36.882118], [2.89, 2.89, 45.125374], [2.923486, 5.609816, 26.578048], [2.923486, 5.609816, 34.821304], [2.923486, 5.609816, 43.06456], [5.746514, 2.719816, 26.578048], [5.746514, 2.719816, 34.821304], [5.746514, 2.719816, 43.06456], [2.856514, 0.170184, 22.45642], [2.856514, 0.170184, 30.699676], [2.856514, 0.170184, 38.942932], [2.856514, 0.170184, 47.186188], [0.033486, 3.060184, 30.699676], [0.033486, 3.060184, 38.942932], [0.033486, 3.060184, 47.186188]]}, "structure_after_relaxing_A": {"symbols": ["O", "O", "O", "O", "O", "O", "O", "O", "O", "O", "O", "O", "O", "O", "O", "O", "O", "O", "O", "O", "O", "O", "O", "O", "O", "O", "O", "O", "O", "O", "O", "O", "O", "Hf", "Hf", "Hf", "Hf", "Hf", "Hf", "Hf", "Hf", "Hf", "Hf", "Hf", "Sr", "Sr", "Sr", "Sr", "Sr", "Sr", "Sr", "Sr", "Sr", "Sr", "Sr", "O", "O", "O", "O", "O", "O", "O", "O", "O", "O", "O", "O", "O", "O", "O", "O", "O", "O", "O", "O", "O", "O", "O", "O", "O", "O", "O", "O", "O", "O", "O", "O", "O", "O", "O", "O", "O", "O", "O", "Zr", "Zr", "Zr", "Zr", "Zr", "Zr", "Zr", "Zr", "Zr", "Zr", "Zr", "Zr", "Zr", "Sr", "Sr", "Sr", "Sr", "Sr", "Sr", "Sr", "Sr", "Sr", "Sr", "Sr", "Sr", "Sr"], "cell": [[5.78, 0.0, 0.0], [0.0, 5.78, 0.0], [0.0, 0.0, 49.247002]], "positions": [[1.234438, 1.645974, 48.930469], [1.258834, 1.631939, 7.868337], [1.2588, 1.632409, 16.034259], [4.148834, 1.258061, 8.463605], [4.148821, 1.258497, 16.628997], [1.643557, 4.546, 48.929339], [1.631166, 4.521939, 7.868337], [1.631208, 4.522403, 16.033889], [4.521166, 4.148061, 8.463605], [4.521308, 4.148451, 16.62912], [0.404075, 0.088375, 2.036142], [0.401186, 0.085236, 10.207464], [0.402098, 0.086577, 18.373565], [2.482939, 2.981075, 2.045796], [2.488814, 2.975236, 10.207464], [2.487861, 2.976409, 18.373415], [1.26035, 1.630365, 4.381615], [1.258834, 1.631939, 12.54659], [1.259302, 1.633342, 20.714962], [4.150385, 1.258881, 3.783688], [4.148834, 1.258061, 11.951323], [4.149684, 1.261127, 20.113633], [1.631245, 4.521698, 4.382766], [1.631166, 4.521939, 12.54659], [1.630292, 4.523312, 20.715321], [4.521211, 4.148237, 3.784237], [4.521166, 4.148061, 11.951323], [4.519778, 4.151223, 20.113124], [5.379186, 5.694401, 6.123048], [5.378814, 5.694764, 14.290449], [3.292153, 2.804047, 6.125095], [3.291186, 2.804764, 14.290449], [3.299128, 2.796765, 22.456072], [-0.001308, 0.004528, -0.010744], [0.0, 0.0, 8.165971], [0.000189, 0.00051, 16.332033], [2.89, 2.89, 8.165971], [2.889966, 2.890624, 16.332081], [0.00132, -0.000461, 4.080506], [0.0, 0.0, 12.248956], [-0.000723, 0.002864, 20.415205], [2.890307, 2.889885, 4.084909], [2.89, 2.89, 12.248956], [2.891028, 2.893199, 20.415074], [2.921404, 5.629806, 2.04443], [2.920669, 5.63306, 10.207464], [2.921052, 5.634659, 18.372668], [5.748717, 2.73865, 2.043249], [5.749331, 2.74306, 10.207464], [5.749217, 2.744054, 18.372642], [2.859653, 0.146778, 6.124969], [2.859331, 0.14694, 14.290449], [0.031162, 3.037005, 6.124363], [0.030669, 3.03694, 14.290449], [0.031313, 3.048797, 22.452401], [1.220742, 1.669072, 24.204944], [1.224931, 1.665821, 32.443249], [1.224616, 1.665798, 40.686703], [4.111106, 1.219882, 24.828539], [4.114931, 1.224179, 33.077731], [4.11439, 1.223709, 41.320721], [4.135935, 1.234839, 0.296896], [1.668883, 4.559215, 24.204571], [1.665069, 4.555821, 32.443249], [1.66518, 4.556089, 40.686276], [4.558369, 4.109879, 24.829213], [4.555069, 4.114179, 33.077731], [4.555408, 4.113549, 41.320655], [4.546101, 4.134676, 0.295413], [0.418047, 0.10195, 26.578201], [0.420042, 0.102154, 34.821304], [0.418529, 0.101607, 43.065589], [2.471714, 2.991764, 26.578339], [2.469958, 2.992154, 34.821304], [2.470028, 2.992396, 43.063082], [1.224454, 1.665731, 28.955456], [1.224931, 1.665821, 37.199359], [1.221197, 1.669259, 45.439967], [4.114028, 1.222746, 28.321745], [4.114931, 1.224179, 36.564877], [4.112212, 1.221892, 44.810011], [1.665447, 4.55571, 28.955764], [1.665069, 4.555821, 37.199359], [1.666987, 4.558613, 45.441051], [4.556002, 4.112688, 28.321706], [4.555069, 4.114179, 36.564877], [4.556265, 4.113232, 44.81146], [5.370376, 5.687117, 22.45603], [5.359902, 5.677654, 30.699698], [5.359958, 5.677846, 38.942932], [5.367115, 5.683745, 47.191276], [3.310049, 2.787605, 30.699705], [3.310042, 2.787846, 38.942932], [3.306125, 2.790193, 47.180715], [0.001362, -0.00199, 24.517663], [0.0, 0.0, 32.76049], [-0.000183, -0.000114, 41.004388], [2.888847, 2.888181, 24.51775], [2.89, 2.89, 32.76049], [2.890086, 2.88999, 41.003183], [2.891132, 2.894718, -0.010867], [-0.000365, -0.000496, 28.6392], [0.0, 0.0, 36.882118], [-0.00019, 0.000174, 45.127601], [2.890405, 2.889592, 28.639132], [2.89, 2.89, 36.882118], [2.888281, 2.889914, 45.122826], [2.922681, 5.609265, 26.577269], [2.923486, 5.609816, 34.821304], [2.92266, 5.610081, 43.064709], [5.747438, 2.718734, 26.577399], [5.746514, 2.719816, 34.821304], [5.746281, 2.719815, 43.065376], [2.858936, 0.160027, 22.452363], [2.856475, 0.169769, 30.699849], [2.856514, 0.170184, 38.942932], [2.857759, 0.167098, 47.18869], [0.033551, 3.059772, 30.699799], [0.033486, 3.060184, 38.942932], [0.031707, 3.057541, 47.189601]]}}, "run_times": ["r²SCAN relaxation of a strained layer in the DFT code, 4 runs (20 atoms): 47 to 96 s each on 16 vCPUs (Intel Xeon).", "r²SCAN bands and permittivity of a strained layer in the DFT code, 2 runs (20 atoms): 124 to 142 s each on 16 vCPUs (Intel Xeon).", "r²SCAN, HSE06, dielectric-dependent hybrid and spin–orbit levels of a strained layer in the DFT code, 2 runs (20 atoms): 102 to 177 s each on 16 vCPUs (AMD EPYC).", "r²SCAN relaxation of the superlattice (120 atoms): 250 s on 16 vCPUs (Intel Xeon)."]}